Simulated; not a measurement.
{"formula": "CuGa3As2Te2", "space_group": "P-4m2", "property": "refractive index and optical absorption", "method": {"name": "r²SCAN+rVV10 by independent particles, moved to HSE06's gap, without excitons, local fields, phonons or spin–orbit coupling", "program": "dft", "known_error": "In our tests on 54 crystals with direct gaps over 1.2 eV, it missed the refractive index measured below the gap by 3% on average, while Abbe numbers were about a quarter too high, and absorption near the edge was often only half the measured."}, "notes": ["The onsets share the error of HSE06's gap. In our tests on 80 compounds of Cu or Ag, HSE06 missed the measured gap by 0.35 eV on average, and was usually too narrow.", "The remaining notes are on the crystal's structure and ground state.", "The ground state's two gaps alone don't show whether spin–orbit coupling has inverted the bands.", "r²SCAN+rVV10 puts Cu's and Ag's filled d levels too high, so such a compound's gap is typically 0.6 to 1.1 eV too narrow, and can close.", "With spin–orbit coupling a gap in r²SCAN+rVV10 is usually too narrow, unless the bands are inverted, so it needn't be nearer the real one than the gap without."], "caution": "Some of these results are doubtful; see the notes after them.", "values": {"refractive_index_at_long_wavelengths": 3.29, "electronic_permittivity": 10.8, "refractive_index_at_589_nm": 3.71, "refractive_index_at_589_nm_by_polarisation": {"across c": 3.5, "along c": 4.09}, "birefringence_at_long_wavelengths": 0.093, "birefringence_at_589_nm": 0.583, "abbe_number": null, "onset_of_direct_absorption_at_1_per_μm_eV": 1.01, "onset_above_band_gap_eV": 0.08, "onset_of_direct_absorption_at_10_per_μm_eV": 1.98, "direct_absorption_at_589_nm_per_μm": 12, "efficiency_of_an_ideal_solar_cell_0.5_μm_thick_by_direct_absorption_percent": 27.6}, "structure": {"cell": {"a": 4.098, "c": 11.735}, "sites": [["Cu", "1a", 0, 0, 0], ["Ga", "1d", 0, 0, 0.5], ["Ga", "2f", 0.5, 0.5, 0.2653], ["As", "2g", 0, 0.5, 0.3822], ["Te", "2g", 0, 0.5, 0.8741]], "relaxed_in": "r²SCAN+rVV10", "starting_structure": "a calculated one, made by putting other elements into a structure from the Materials Project or the Crystallography Open Database and relaxing it with the learned potential PET-OMat"}, "ground_state": {"method": "r²SCAN+rVV10", "program": "dft", "energy_above_hull_meV_per_atom": 16, "magnetic_order": "none"}, "notes_on_the_results": {"notes": ["Every transition is moved up by 0.53 eV, which makes the least direct gap 0.93 eV, as in HSE06. That is also its band gap.", "The transition across r²SCAN+rVV10's least direct gap, at Γ, is allowed: its Kane energy 2|p|²/m is 5.0 eV, as a mean over polarisations (7.5 across c and 0.00 along c). That is summed over the 2 transitions within about 0.03 eV of the lowest.", "Some polarisation reaches 1 per μm at 0.97 eV, and at 1.25 eV all of them do, a spread of 0.28 eV. By axis, it is first reached at 0.97 eV across c and 1.25 eV along c.", "Up to 8 eV, the mean ε₂, smoothed, has a peak of 16 at 5.5 eV.", "Light of 589 nm lies above the direct gap, so the index there is the real part of a complex one, which we haven't tested and which can change fast with the wavelength. The mean index doesn't rise from 656 nm to 486, where it is 3.76 and 3.69, so it has no Abbe number.", "Sunlight (AM1.5G) offers 51.6 mA/cm² above the band gap of 0.93 eV, of which a film 500 nm thick on a mirror, with no reflection at its front, absorbs 46.6. With only the radiative loss of a perfect absorber with that gap, a film's efficiency would be 27.6%. That is as uncertain as the absorption near the edge.", "The shift exceeds the gap that it corrects, so the strength of the absorption near the edge is uncertain. If p, d or f levels of Te form a band edge, spin–orbit coupling mixes them, which can shrink the spread between polarisations.", "Spin–orbit coupling, which is left out, narrows the least direct gap by 0.17 eV, and may move the onsets by as much."]}, "run_times": {"this_property": ["HSE06 single point with band energies (8 atoms, 147 k-points, bands at 3 k-points): 66 s on 16 vCPUs (AMD EPYC).", "HSE06 single point (8 atoms, 147 k-points): 67 s on 16 vCPUs (Intel Xeon).", "r²SCAN+rVV10 single point with independent-particle optics, 2 runs (8 atoms, 243 k-points): 17 s (1 k-point for the optics, 11 empty bands) and 2.0 min (37 empty bands) on 4 vCPUs (AMD EPYC).", "Together these used 45 vCPU-minutes."]}}